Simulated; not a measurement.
{"formula": "ScPSe3", "space_group": "R-3", "property": "plasma frequency and Fermi velocity", "method": {"name": "r²SCAN+rVV10", "program": "The DFT code and BoltzTraP2 26.3.1", "known_error": "In our tests on 28 metals, its plasma frequencies missed the measured ones by 13% in the median and were mostly too high, most of all in the magnets Fe and FeSn, at 1.7 and 2.6 times the measured."}, "notes": ["BoltzTraP2 interpolated the bands from 464 irreducible k-points. The sums over the Fermi surface are at 300 K, without spin–orbit coupling. The plasma frequency is Drude's, unscreened. All electrons are taken to have one mean free path λ, which isn't calculated. Correlations that make electrons heavier are left out."], "values": {"plasma_frequency_eV": 2.04, "rms_fermi_velocity_1e5_m_per_s": 3.03, "resistivity_times_mean_free_path_1e-16_ohm_m2": 40.2, "lowest_plasma_frequency_eV": 0.69, "highest_plasma_frequency_eV": 2.46, "resistivity_times_mean_free_path_along_best_axis_1e-16_ohm_m2": 28.9, "resistivity_times_mean_free_path_along_worst_axis_1e-16_ohm_m2": 188}, "structure": {"cell": {"a": 6.507, "c": 19.46}, "sites": [["Sc", "6c", 0, 0, 0.1669], ["P", "6c", 0, 0, 0.442], ["Se", "18f", 0.001, 0.3429, 0.5855]], "relaxed_in": "r²SCAN+rVV10", "starting_structure": "a calculated one from the Open Quantum Materials Database"}, "ground_state": {"method": "r²SCAN+rVV10", "program": "dft", "energy_above_hull_meV_per_atom": 105, "magnetic_order": "none"}, "notes_on_the_results": {"notes": ["The plasma frequency is 2.46 eV in the ab plane and 0.69 along c, with a root mean square of 2.04. On their own k-mesh, these sums have 0.41 states per eV and atom at the Fermi level.", "The resistivity times λ is 28.9 × 10⁻¹⁶ Ω m² in the ab plane and 188 along c, with a harmonic mean of 40.2."]}, "run_times": {"this_property": ["r²SCAN+rVV10 single point with band energies, 5 runs (10 atoms, 200 k-points): from 10 s (bands at 60 k-points) to 17 s (bands at 320 k-points) on 16 vCPUs (AMD EPYC), summing to 70 s.", "BoltzTraP2, band interpolation and Boltzmann transport, 3 runs (10 atoms, 4 bands): from 3 s (60 irreducible k-points) to 3 s (464 irreducible k-points) on 4 vCPUs (AMD EPYC), summing to 9 s.", "Together these used 19 vCPU-minutes."]}}